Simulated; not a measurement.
{"formula": "CmV(PO4)2", "space_group": "C2", "property": "refractive index and optical absorption", "method": {"name": "r²SCAN+U by independent particles, moved to HSE06's gap, without excitons, local fields, phonons or spin–orbit coupling", "program": "dft", "known_error": "We have no test on magnets, and in our tests on 54 other crystals with direct gaps over 1.2 eV, it missed the refractive index measured below the gap by 3% on average."}, "notes": ["In a magnet one shift for all transitions is crude, and those within an ion's own shell, which colour many such crystals, are missing. If p, d or f levels of Cm form a band edge, spin–orbit coupling mixes them, which can brighten a weak or forbidden transition, though not one that parity forbids, and can shrink the spread between polarisations. r²SCAN+U misplaces the f levels of Cm, so the transitions from or to them are unreliable.", "The onsets share the error of HSE06's gap. We have no test on such magnets, and in our tests on four magnetic dioxides of actinides HSE06 missed the measured gap by 0.3 eV on average.", "The remaining notes are on the crystal's structure and ground state.", "Nearly all the compounds of Cm from which the hull is built are copies of like elements' compounds, so a missing competing phase is likelier than usual.", "In our tests on oxides, the gap in r²SCAN with a U missed measured ones by 0.5 eV on average, and was about as often too wide as too narrow.", "r²SCAN+U can choose the wrong magnetic order, or give one to a crystal that really has none."], "caution": "The crystal's structure or ground state is in some doubt; see the notes after the results.", "structure": {"cell": {"a": 7.857, "b": 5.233, "c": 7.129, "beta": 92.96}, "sites": [["Cm", "2a", 0, 0, 0], ["V", "2b", 0, 0.951, 0.5], ["P", "4c", 0.1334, 0.445, 0.2738], ["O", "4c", 0.0048, 0.222, 0.2952], ["O", "4c", 0.041, 0.7061, 0.27], ["O", "4c", 0.2071, 0.3941, 0.0811], ["O", "4c", 0.2399, 0.9365, 0.5591]], "relaxed_in": "r²SCAN+U (U = 1 eV on V)", "starting_structure": "a guess, made by putting other elements into another crystal's structure, with its cell estimated from like compounds, by learned potentials and a fit to DFT's volumes"}, "values": {"refractive_index_at_long_wavelengths": 1.79, "electronic_permittivity": 3.2, "refractive_index_at_589_nm": 1.81, "refractive_index_at_589_nm_by_polarisation": {"along b": 1.77, "at 33° from c": 1.8, "at 36° from a": 1.86}, "birefringence_at_long_wavelengths": 0.079, "birefringence_at_589_nm": 0.09, "abbe_number": 48, "onset_of_direct_absorption_at_1_per_μm_eV": 4.87, "onset_above_band_gap_eV": 1.4, "onset_of_direct_absorption_at_10_per_μm_eV": 5.1, "direct_absorption_at_589_nm_per_μm": 0, "efficiency_of_an_ideal_solar_cell_0.5_μm_thick_by_direct_absorption_percent": 0.2}, "ground_state": {"method": "r²SCAN+U", "program": "dft", "energy_above_hull_meV_per_atom": 26, "magnetic_order": "antiferromagnetic", "kind_of_order_is_decided_in_this_method": false}, "notes_on_the_results": {"notes": ["Every transition is moved up by 1.71 eV, which makes the least direct gap 3.48 eV, as in HSE06. That is also its band gap, to within 0.02 eV.", "The transition across r²SCAN+U's least direct gap is forbidden or nearly so: its Kane energy 2|p|²/m is under 0.01 eV. No transition at that point up to 3.0 eV higher has a mean Kane energy of 1 eV.", "Direct absorption that is under 1 per μm, but can still matter in a thick piece, begins at the least direct gap of 3.48 eV.", "Some polarisation reaches 1 per μm at 4.81 eV, and at 5.07 eV all of them do, a spread of 0.25 eV. The first polarisation lies at 45° from c and the last at 24° from c, 69° apart.", "Up to 10 eV, the mean ε₂, smoothed by 0.1 eV, has peaks of 0.90 at 5.3 eV, 0.75 at 5.8 eV and 2.7 at 8.5 eV.", "The remaining notes are on the crystal's structure and ground state.", "The magnetic order is undecided, since the lowest states are too close to rank with confidence.", "The gap depends on the order: in r²SCAN+U and on the same k-points, another state, with a net moment of 5.0 μB per formula unit, has a gap that is 0.06 eV narrower."]}, "run_times": {"this_property": ["HSE06 single point with band energies (24 atoms, 24 k-points, bands at 4 k-points, spin-polarised): 8.0 min on 16 vCPUs (Intel Xeon).", "r²SCAN+U single point with independent-particle optics, 2 runs (24 atoms, 144 k-points, spin-polarised): 2.5 min (1 k-point for the optics, 68 empty bands) and 28 min (100 empty bands, k·p interpolation between the k-points) on 16 vCPUs (Intel Xeon).", "Together these used 10 vCPU-hours."]}}